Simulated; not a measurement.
{"formula": "La3MnGaS7", "space_group": "P6_3", "property": "Bader charges", "method": {"name": "r²SCAN, with Bader's analysis of the density", "program": "our DFT code", "known_error": "In our tests on over 100 crystals, our DFT code's and VASP's mean charges of an element differed by 0.01 e in the median, and by about 0.3 e at most, in perchlorates, where our DFT code's match a calculation with all the electrons."}, "notes": ["Sites are numbered by element in the order of the structure's list, and are given only where an element's atoms differ by 0.05 e or more.", "A Bader charge is not an oxidation state: in a salt it's usually smaller, and in an alloy it also counts how the atoms share the space.", "Our own script averages the atoms' charges, and gives any maximum of the density on a bond between two like atoms of a non-metal or metalloid to those atoms.", "The remaining notes are on the crystal's structure and ground state.", "r²SCAN can choose the wrong magnetic order, or give one to a crystal that really has none."], "caution": "The crystal's structure or ground state is in some doubt; see the notes after the results.", "structure": {"cell": {"a": 10.266, "c": 6.068}, "sites": [["La", "6c", 0.1394, 0.3748, 0], ["Mn", "2a", 0, 0, 0.2186], ["Ga", "2b", "1/3", "2/3", 0.5814], ["S", "2b", "1/3", "2/3", 0.2131], ["S", "6c", 0.0883, 0.2334, 0.4602], ["S", "6c", 0.1003, 0.5823, 0.7291]], "relaxed_in": "r²SCAN", "starting_structure": "a measured one from the Crystallography Open Database"}, "values": {"mean_charges_e": {"La": 1.96, "Mn": 1.21, "Ga": 1.31, "S": -1.2}, "charges_of_unlike_sites_e": {"S1": -1.15, "S2": -1.28, "S3": -1.13}, "mean_basin_volumes_Å3": {"La": 20.9, "Mn": 10.9, "Ga": 11.8, "S": 27.4}}, "ground_state": {"method": "r²SCAN", "program": "our DFT code", "energy_above_hull_meV_per_atom": 0, "magnetic_order": "antiferromagnetic"}, "notes_on_the_results": {"notes": ["The remaining notes are on the crystal's structure and ground state.", "Without a U, the gap in r²SCAN of a compound with moments on an open d shell can be several times too narrow."]}, "run_times": {"this_property": ["Our DFT code, r²SCAN single point with Bader charges (24 atoms, 96 k-points, spin-polarised): 61 s on 16 vCPUs (AMD EPYC)."]}}